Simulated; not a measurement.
{"formula": "SiC", "space_group": "P6_3mc", "property": "point defect", "of": {"defect": "C vacancy", "site": ["C", "2b", "1/3", "2/3", 0.0418]}, "method": {"name": "r²SCAN supercell at one k-point, searched from several starting structures in PBEsol, corrected for its size, and set against HSE06's band edges, with the energies of the states that are stable or nearly so from a larger supercell of 228 atoms", "program": "VASP 6.6.1, with our DFT code for the band edges and the permittivity, and pydefect 0.10.1 for the correction", "known_error": "Seven anion vacancies' levels were 0.6 eV from measured ones on average; formation energies were 0.5 eV off for Schottky and Frenkel pairs, nearly all in halides, and a like calculation of neutral oxygen vacancies was 0.8 eV off; those tests had no larger supercell."}, "notes": ["The remaining notes are on the crystal's structure and ground state.", "The gap in r²SCAN is typically 20 to 30% too narrow, by our tests."], "caution": "Some of these results are doubtful; see the notes after them.", "values": {"host_band_gap_eV": 2.92, "stable_charges": [2, 1, 0, -1, -2], "transition_levels": [{"charges": "+2/+1", "above_valence_band_eV": 1.69, "below_conduction_band_eV": 1.23}, {"charges": "+1/0", "above_valence_band_eV": 1.92, "below_conduction_band_eV": 0.99}, {"charges": "0/-1", "above_valence_band_eV": 2.81, "below_conduction_band_eV": 0.1}, {"charges": "-1/-2", "above_valence_band_eV": 2.85, "below_conduction_band_eV": 0.06}], "formation_energy_with_fermi_level_at_valence_band_top_eV": {"+2": 0.73, "+1": 2.42, "0": 4.35, "-1": 7.16, "-2": 10.01}, "formation_energy_with_fermi_level_in_mid_gap_eV": 3.65, "growth_for_these_energies": {"favours_the_defect": "most", "chemical_potentials_from_elements_at_0_K_eV": {"C": -0.6}, "in_equilibrium_with": ["elemental Si"]}, "opposite_growth": {"chemical_potentials_from_elements_at_0_K_eV": {"C": 0.0}, "in_equilibrium_with": ["elemental C"], "adds_to_formation_energy_eV": 0.6}, "unpaired_electrons": {"+2": 0, "+1": 1, "0": 0, "-1": 1, "-2": 0}, "capture_of_a_carrier": {"charge_before": 1, "captures": "hole", "zero_phonon_line_eV": 1.69, "relaxation_energy_eV": 0.62, "mean_phonon_energy_meV": 61, "huang_rhys_factor": 10.3, "classical_barrier_to_nonradiative_capture_eV": 0.46, "emission_peak_if_radiative_eV": 1.06, "emission_width_at_300_K_eV": 0.5}}, "structure": {"cell": {"a": 3.078, "c": 15.106}, "sites": [["Si", "2a", 0, 0, 0], ["Si", "2b", "1/3", "2/3", 0.1668], ["Si", "2b", "1/3", "2/3", 0.8333], ["C", "2a", 0, 0, 0.3746], ["C", "2b", "1/3", "2/3", 0.0418], ["C", "2b", "1/3", "2/3", 0.7083]], "relaxed_in": "r²SCAN", "starting_structure": "a measured one from the Crystallography Open Database"}, "ground_state": {"method": "r²SCAN", "program": "our DFT code", "energy_above_hull_meV_per_atom": 0, "magnetic_order": "none"}, "notes_on_the_results": {"notes": ["Charges from +4 to −2 were calculated, in a supercell of 108 atoms whose images lie 9.2 Å apart. There, at one mean-value k-point, away from Γ, VASP relaxed 54 defect structures with PBEsol, and then, with r²SCAN, the best at each charge that the defect held. A relaxation stops, often at its first step in the second functional, once it is predicted to gain under 4 meV more in the first or 8 meV in the second, and that gain is counted. One that runs out of steps may have up to 50 meV left. The size correction (after Kumagai and Oba) uses a static permittivity of 9.8 to 10.2 by axis. Each of three sites of C had its own search through the charges. The numbers here are for the site C2, on which the defect costs least in r²SCAN, to within 0.1 eV, in mid-gap.", "Aligned by the mean electrostatic potential, HSE06's valence-band top lies 0.49 eV below r²SCAN's, and its conduction-band bottom 0.03 eV above r²SCAN's, whose gap is 2.40 eV with the supercell's settings. Unless it is said below, a deep level stays put while those edges move, so its depth changes by that edge's shift.", "With r²SCAN, VASP also relaxed the states that are stable or nearly so in a larger supercell, of 228 atoms whose images lie 13.4 Å apart, and corrected them likewise. That changed their energies by +0.17 eV at +2, +0.22 eV at +1, +0.22 eV at 0, +0.20 eV at −1 and +0.13 eV at −2. The results include those changes, while the structures, the relaxation that follows a capture and any other state's energy are the first cell's. Counting from the valence-band top, the first cell alone gave (+2/+1) at 1.63 eV; (+1/0) at 1.93 eV; (0/−1) at 2.83 eV. A still larger cell might move the formation energy by up to as much again, either way.", "At a charge of +2, its 4 nearest Si (at first 1.89 Å away) move about 0.15 Å outwards. At a charge of +1, with one unpaired electron and 51% of the atoms' spin on three Si, its 4 nearest Si (at first 1.89 Å away) move about 0.05 Å outwards. At a charge of 0, its 4 nearest Si (at first 1.89 Å away) move about 0.05 Å inwards. At a charge of −1, with one unpaired electron and 42% of the atoms' spin on two Si, its 4 nearest Si (at first 1.89 Å away) move about 0.1 Å inwards. At a charge of −2, its 4 nearest Si (at first 1.89 Å away) move by up to 0.6 Å inwards.", "At a charge of +1 the defect can capture a hole from the valence-band top, which frees 1.69 eV. The atoms then move, by 1.8 amu^½ Å in mass-weighted distance, and give 0.62 eV to phonons, so the emission peaks at 1.06 eV. Of that relaxation, 0.10 eV is the correction for the cell's size, mostly for the ions' polarisation beyond it. The motion and its forces are only those within the cell. By the forces that set off that motion, the phonons' mean energy is 61 meV, and so the Huang–Rhys factor is 10. That makes the band 0.46 eV wide at half its height in the cold, and 0.50 eV at 300 K. The two states' parabolas cross 0.46 eV up, which is the classical barrier to capture without light. Any error in HSE06's gap passes into these energies. Stiff modes rule the phonons' mean energy, so the Huang–Rhys factor is a lower bound. In our tests in GaN, this method's emission peaks were 0.15 to 0.9 eV too low.", "That near the conduction-band bottom, and at so high a charge, (−1/−2) may not lie in the gap at all, given the error of the correction for the cell's size.", "The levels on the other sites are only for information, and are from r²SCAN's energies in the first supercell, counted from HSE06's valence-band top. On C3 it costs 0.02 eV less in mid-gap, and has (+2/+1) at 1.68 eV; (+1/0) at 1.96 eV; (0/−1) at 2.85 eV. On C1 it costs 0.06 eV more in mid-gap, and has (+2/+1) at 1.68 eV; (+1/0) at 2.00 eV; (0/−1) at 2.76 eV.", "The charges +1 and −1 are stable by 0.12 eV at most, which is within this method's error, so they may not all be stable. An element's sites are numbered in the order in which the structure lists them. HSE06 often makes so wide a gap too narrow, by a few tenths of an eV or, in the widest, by over 2 eV, so levels may lie further from one edge or both than is given, and one just inside the true gap may be missed. The edges' error also passes into the formation energies of charged states, and of those with a shallow or localised carrier.", "The remaining notes are on the crystal's structure and ground state.", "One structure of this formula that might lie lower, SiC (a second form in space group R3m, with 98 atoms in its primitive cell), went uncalculated, so the energy above the hull may be too low."]}, "run_times": {"this_property": ["Our DFT code, r²SCAN single point (12 atoms, 128 k-points): 3 s on 4 vCPUs (AMD EPYC).", "Our DFT code, HSE06 single point (12 atoms, 128 k-points): 12 s on 16 vCPUs (AMD EPYC).", "Our DFT code, r²SCAN single point with band energies (12 atoms, 200 k-points, bands at 4 k-points): 6 s on 4 vCPUs (AMD EPYC).", "Our DFT code, r²SCAN DFPT Γ-point phonons, permittivity and Born charges with their ground state (12 atoms, 128 k-points, 128-point k-mesh for the density and further k-points of its own for the field's response): 23 s on 16 vCPUs (AMD EPYC).", "pydefect, finite-size charge corrections, 63 runs: 2 to 4 s each on 4 vCPUs (AMD EPYC), summing to 2.8 min.", "Its runs, timed or not, include those on the perfect crystal, and any on an element, but not those behind its hull of competing phases."]}}